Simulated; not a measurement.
{"material": "amorphous SiO₂/largely crystalline HfO₂ with an oxide layer of 50% Nd and 50% Sc", "family": "dipole layers between amorphous silica and largely crystalline hafnia", "design": {"dopant": "Sc", "codopant": "Nd", "share": 50}, "added_cations_1e14_per_cm2": {"Nd": 3.63, "Sc": 3.63}, "method": "Learned potentials made this structure. NEP89 quenched the two films, and PET-MAD relaxed them, and then, with every mass set to 25 u, melted the middle of the stack at 5000 K, held it at 3200 K for 4.5 ps, cooled it to 1400 K in 9 ps and then to 100 K, and relaxed it. r²SCAN in our DFT code at 500 eV (PAW, Γ point, dipole correction) then relaxed it for up to 12 steps, towards 0.12 eV/Å. Atoms tagged 0 stayed where the potentials put them, and those tagged 2 moved as one body. The undoped stacks' and crystalline oxides' values were calculated beforehand in our DFT code, with the same PAW files. A threshold shift is the vacuum step of a blank, which is the same stack with a layer of HfO₂, less this stack's. The learned potential is poor for open 4f shells, so it melted La in place of Nd, and only the DFT relaxation tells the two apart. There Nd is trivalent, with its 4f electrons held in the core, so their levels are left out of the gap.", "check_against_measurements": "This method missed its check: for six elements, differences between mean shifts were 0.32 V off, where 0.25 was allowed and predicting no change gives 0.44. That supports a large change's direction, and not its size. The other quantities are unchecked. No measured shift was compared for Nd. Measured with Sc alone, in other stacks: −0.05 V for a whole film of its oxide, with fixed charge taken out (Adachi et al., ECS Transactions 11(4), 157, 2007).", "limits": "There is no silicon channel, gate metal or fixed charge, and the layer was put at the interface by hand. The potentials have no explicit long-range electrostatics. PET-MAD's energies favour large dipoles more than r²SCAN's do, so it probably exaggerates differences between layers. The slab's free faces can set its gap. The melt's height is fixed by an assumed volume for each oxide, which the added thickness mostly repeats.", "note": "This is one small glass. Its step scatters from glass to glass by 0.6 to 1.2 V, depending on the layer, so only the mean of many is a prediction. A state's shares are as our DFT code divides it among the atoms, and another division would give other shares.", "caution": "Some of these results are doubtful; see the notes after them.", "zero_of_the_shifts": "The blank only adds HfO₂ to HfO₂, which should shift nothing, yet its vacuum step lies 0.26 ± 0.05 V from that of the stack with no layer, for an unknown cause. So the zero of these shifts is unsure by about that much, and those from the blank were mostly more negative than the measured ones.", "threshold_shift_of_all_cells_V": {"mean": -0.433, "standard_error": 0.063, "cells": 128, "mean_from_the_stack_with_no_layer": -0.168}, "r2SCAN": {"vacuum_step_hafnia_less_silica_eV": -0.018, "slab_gap_eV": 3.271, "highest_filled_state_shares": {"Si": 0.0, "O": 0.95, "Hf": 0.05, "Sc": 0.0, "Nd": 0.0}, "lowest_empty_state_shares": {"Si": 0.37, "O": 0.59, "Hf": 0.0, "Sc": 0.03, "Nd": 0.01}, "threshold_shift_V": -1.914, "largest_force_left_eV_per_angstrom": 0.052, "dopants": {"Nd": {"effective_coordination_number": 5.51, "oxygen_bond_angstrom": 2.393, "share_of_its_oxygens_on_Si": 0.48, "share_of_its_oxygens_on_Hf": 0.62}, "Sc": {"effective_coordination_number": 4.5, "oxygen_bond_angstrom": 2.052, "share_of_its_oxygens_on_Si": 0.53, "share_of_its_oxygens_on_Hf": 0.42}}, "Si_O_Si_bridges": 40, "oxygens_on_one_Si": 16, "O_O_bonds": 0}, "structure_from_the_learned_potentials": {"cell_angstrom": [10.5, 10.5, 29.0], "elements": "Si O O O O Si Si O O O Si O Si O O Si Si O Si Si O O O O O O O Si O O Si O O O O O O O Si O Si Si O O Si O Si O O O O Si O O O O Si O O O Si O O Si O O Si O O Si Si Si O Hf Hf O O O O O O O O Hf O Hf O O O O O Hf O Hf O Hf O O O O O Hf Hf O O Hf Hf O O O O O Hf Hf O O O O Hf Hf O O O O Hf Hf O O O O Hf Hf O O Hf Hf O Hf Hf O O O Hf O O O Sc Nd Sc O O O Sc Nd Sc O O O O O O Nd Nd O", "tags": "00000101101101110010101010110010110000110110010101101101111000011010010022122212111111222121212112212111221211122211112212211211122222211221221111111111111111111111", "positions_angstrom": [[2.89, 8.423, 5.77], [7.888, 6.806, 6.118], [8.286, 2.009, 7.096], [9.665, 8.575, 5.622], [4.387, 8.602, 5.194], [1.543, 3.543, 14.53], [6.776, 9.222, 8.651], [6.124, 2.434, 10.529], [0.356, 7.945, 12.455], [8.072, 8.752, 7.787], [10.249, 9.996, 16.849], [4.304, 6.67, 10.331], [1.938, 3.24, 6.837], [6.253, 8.422, 9.948], [8.663, 6.684, 13.127], [8.409, 5.513, 9.851], [1.843, 8.073, 8.311], [3.144, 2.26, 6.357], [7.469, 2.974, 11.504], [1.388, 6.0, 6.312], [6.996, 0.385, 9.128], [4.971, 0.527, 5.605], [2.284, 1.213, 9.804], [1.742, 9.541, 5.412], [9.216, 6.701, 10.642], [8.966, 5.626, 8.306], [8.405, 3.987, 10.567], [9.312, 7.631, 12.016], [0.643, 9.047, 7.77], [0.4, 2.81, 6.533], [1.149, 2.252, 9.357], [2.182, 4.626, 6.074], [2.279, 9.622, 13.583], [0.21, 2.673, 14.877], [7.006, 9.18, 5.36], [5.868, 2.868, 6.049], [1.496, 6.551, 7.843], [10.315, 5.756, 6.014], [2.779, 6.897, 10.858], [6.821, 5.893, 9.845], [8.16, 8.385, 6.193], [8.418, 0.018, 12.724], [8.78, 10.194, 16.191], [10.125, 0.452, 6.142], [8.85, 5.644, 6.683], [3.281, 3.45, 11.573], [0.329, 9.528, 6.232], [2.136, 8.053, 9.894], [4.987, 1.571, 8.108], [0.752, 3.154, 10.677], [1.583, 7.463, 14.878], [9.874, 1.693, 7.114], [9.828, 0.328, 13.405], [8.033, 1.485, 11.939], [2.157, 7.042, 5.334], [6.085, 7.023, 12.209], [5.884, 6.929, 10.619], [1.884, 5.569, 10.846], [4.604, 6.132, 19.714], [5.635, 9.435, 7.524], [4.702, 1.822, 6.516], [6.578, 3.609, 8.41], [3.113, 8.473, 7.387], [1.669, 8.103, 13.388], [2.888, 7.484, 12.389], [1.97, 3.516, 8.422], [1.793, 4.105, 11.549], [10.328, 1.296, 8.599], [8.047, 4.34, 6.219], [6.347, 1.91, 8.99], [7.188, 3.207, 6.941], [5.518, 9.542, 5.911], [3.459, 2.093, 21.978], [10.458, 0.622, 23.371], [5.376, 1.708, 17.272], [6.954, 2.092, 21.982], [5.203, 4.58, 23.748], [5.209, 7.021, 23.799], [5.729, 0.582, 19.252], [5.21, 9.829, 23.744], [6.411, 1.913, 15.475], [5.636, 3.274, 20.053], [1.399, 3.32, 20.058], [3.762, 10.343, 19.703], [8.614, 9.129, 11.793], [10.17, 4.65, 19.208], [10.455, 4.62, 21.791], [10.453, 7.344, 21.986], [10.463, 9.871, 21.787], [8.755, 3.227, 20.177], [1.711, 9.826, 23.742], [7.055, 9.252, 19.496], [3.456, 4.621, 21.792], [2.929, 7.048, 19.23], [10.456, 2.095, 21.985], [6.267, 5.112, 19.66], [1.345, 5.865, 18.779], [3.456, 7.341, 21.988], [8.704, 4.58, 23.746], [8.176, 5.596, 19.115], [6.961, 7.339, 21.979], [1.472, 1.971, 18.68], [6.88, 9.29, 15.763], [0.002, 0.572, 18.088], [1.71, 1.768, 23.794], [3.459, 0.622, 23.369], [4.39, 5.171, 16.387], [8.702, 7.024, 23.806], [4.526, 0.924, 12.292], [5.106, 5.231, 14.577], [3.407, 1.372, 18.227], [3.462, 9.866, 21.787], [6.957, 5.874, 23.375], [8.705, 3.21, 22.273], [6.001, 5.364, 17.563], [3.296, 8.941, 18.419], [8.811, 8.433, 20.165], [5.028, 8.666, 14.799], [6.955, 0.624, 23.373], [8.706, 8.46, 22.27], [7.14, 2.514, 17.905], [1.704, 4.576, 23.747], [8.71, 9.833, 23.738], [5.182, 8.773, 20.198], [7.059, 5.861, 13.955], [1.706, 8.457, 22.27], [3.181, 6.704, 17.124], [2.032, 4.634, 15.644], [10.458, 3.203, 17.896], [5.204, 1.773, 23.801], [5.205, 3.212, 22.273], [5.209, 8.458, 22.272], [1.7, 7.018, 23.8], [6.957, 9.87, 21.79], [10.452, 5.872, 23.376], [7.312, 1.921, 19.77], [1.562, 8.304, 20.188], [1.707, 3.21, 22.271], [3.453, 5.872, 23.378], [8.408, 0.292, 19.527], [8.704, 1.772, 23.8], [6.958, 4.617, 21.791], [0.006, 9.581, 19.651], [4.307, 3.231, 16.465], [7.846, 4.795, 15.426], [6.884, 3.834, 12.737], [3.919, 1.84, 10.724], [3.204, 9.088, 16.126], [1.101, 6.206, 16.611], [1.296, 4.298, 13.08], [1.704, 0.422, 19.941], [7.234, 7.335, 15.358], [1.055, 0.782, 14.128], [4.951, 9.208, 12.724], [7.888, 6.276, 17.093], [7.153, 8.398, 17.702], [1.004, 10.335, 15.863], [7.179, 10.081, 13.723], [2.581, 2.291, 14.258], [0.059, 8.634, 17.703], [9.813, 5.648, 17.151], [4.966, 2.741, 13.954], [8.668, 2.769, 16.091], [5.33, 10.313, 16.66]]}, "structure_after_r2SCAN": {"cell_angstrom": [10.5, 10.5, 29.0], "elements": "Si O O O O Si Si O O O Si O Si O O Si Si O Si Si O O O O O O O Si O O Si O O O O O O O Si O Si Si O O Si O Si O O O O Si O O O O Si O O O Si O O Si O O Si O O Si Si Si O Hf Hf O O O O O O O O Hf O Hf O O O O O Hf O Hf O Hf O O O O O Hf Hf O O Hf Hf O O O O O Hf Hf O O O O Hf Hf O O O O Hf Hf O O O O Hf Hf O O Hf Hf O Hf Hf O O O Hf O O O Sc Nd Sc O O O Sc Nd Sc O O O O O O Nd Nd O", "tags": "00000101101101110010101010110010110000110110010101101101111000011010010022122212111111222121212112212111221211122211112212211211122222211221221111111111111111111111", "positions_angstrom": [[2.89, 8.423, 5.77], [7.888, 6.806, 6.118], [8.286, 2.009, 7.096], [9.665, 8.575, 5.622], [4.387, 8.602, 5.194], [1.286, 3.616, 14.411], [6.776, 9.222, 8.651], [6.049, 2.458, 10.491], [0.259, 8.004, 12.269], [8.072, 8.752, 7.787], [9.93, 10.132, 16.548], [4.226, 6.638, 10.232], [1.938, 3.24, 6.837], [6.159, 8.437, 9.901], [8.547, 6.747, 13.014], [8.344, 5.523, 9.824], [1.843, 8.073, 8.311], [3.144, 2.26, 6.357], [7.382, 3.008, 11.463], [1.388, 6.0, 6.312], [6.994, 0.387, 9.123], [4.971, 0.527, 5.605], [2.272, 1.203, 9.752], [1.742, 9.541, 5.412], [9.149, 6.727, 10.555], [8.966, 5.626, 8.306], [8.342, 4.009, 10.537], [9.205, 7.681, 11.899], [0.643, 9.047, 7.77], [0.4, 2.81, 6.533], [1.133, 2.239, 9.338], [2.182, 4.626, 6.074], [2.149, 9.708, 13.378], [-0.05, 2.731, 14.691], [7.006, 9.18, 5.36], [5.868, 2.868, 6.049], [1.496, 6.551, 7.843], [10.315, 5.756, 6.014], [2.724, 6.891, 10.802], [6.754, 5.908, 9.806], [8.16, 8.385, 6.193], [8.26, 0.014, 12.548], [8.474, 10.38, 15.87], [10.125, 0.452, 6.142], [8.85, 5.644, 6.683], [3.203, 3.517, 11.54], [0.329, 9.528, 6.232], [2.113, 8.094, 9.881], [4.987, 1.571, 8.108], [0.698, 3.142, 10.634], [1.408, 7.575, 14.703], [9.874, 1.693, 7.114], [9.663, 0.281, 13.257], [7.97, 1.524, 11.82], [2.157, 7.042, 5.334], [5.937, 7.105, 12.132], [5.792, 6.944, 10.553], [1.802, 5.588, 10.736], [4.308, 6.355, 19.477], [5.635, 9.435, 7.524], [4.702, 1.822, 6.516], [6.578, 3.609, 8.41], [3.113, 8.473, 7.387], [1.545, 8.185, 13.219], [2.812, 7.507, 12.314], [1.97, 3.516, 8.422], [1.702, 4.146, 11.484], [10.328, 1.296, 8.599], [8.047, 4.34, 6.219], [6.339, 1.907, 8.986], [7.188, 3.207, 6.941], [5.518, 9.542, 5.911], [3.026, 2.312, 21.662], [10.025, 0.842, 23.055], [5.021, 1.838, 16.99], [6.521, 2.312, 21.667], [4.77, 4.799, 23.432], [4.776, 7.24, 23.483], [5.321, 0.786, 18.957], [4.777, 10.049, 23.428], [6.138, 1.925, 15.207], [5.215, 3.465, 19.735], [0.965, 3.529, 19.74], [3.324, 10.573, 19.402], [8.5, 9.154, 11.592], [9.813, 4.845, 18.938], [10.022, 4.84, 21.475], [10.02, 7.563, 21.67], [10.03, 10.091, 21.471], [8.325, 3.444, 19.867], [1.278, 10.046, 23.426], [6.633, 9.466, 19.216], [3.023, 4.84, 21.476], [2.616, 7.268, 19.013], [10.023, 2.314, 21.669], [5.917, 5.287, 19.375], [1.071, 6.049, 18.546], [3.023, 7.561, 21.672], [8.271, 4.799, 23.431], [7.833, 5.812, 18.878], [6.528, 7.559, 21.664], [1.066, 2.171, 18.364], [6.568, 9.425, 15.544], [-0.381, 0.746, 17.75], [1.277, 1.988, 23.478], [3.026, 0.842, 23.053], [4.094, 5.346, 16.117], [8.269, 7.244, 23.49], [4.404, 1.019, 12.229], [4.889, 5.364, 14.338], [3.011, 1.597, 17.915], [3.029, 10.086, 21.472], [6.524, 6.093, 23.059], [8.272, 3.429, 21.957], [5.672, 5.561, 17.289], [2.844, 9.166, 18.143], [8.383, 8.647, 19.863], [4.781, 8.717, 14.614], [6.522, 0.844, 23.058], [8.273, 8.679, 21.955], [6.768, 2.689, 17.609], [1.271, 4.796, 23.431], [8.277, 10.052, 23.423], [4.733, 8.99, 19.88], [6.892, 5.965, 13.828], [1.273, 8.677, 21.955], [2.927, 6.899, 16.905], [1.749, 4.725, 15.52], [10.017, 3.379, 17.605], [4.771, 1.992, 23.485], [4.772, 3.432, 21.957], [4.776, 8.677, 21.956], [1.267, 7.238, 23.484], [6.524, 10.089, 21.474], [10.019, 6.092, 23.06], [6.909, 2.118, 19.481], [1.149, 8.516, 19.886], [1.274, 3.43, 21.955], [3.02, 6.091, 23.062], [8.005, 0.493, 19.21], [8.271, 1.992, 23.484], [6.524, 4.837, 21.476], [-0.415, 9.776, 19.344], [4.076, 3.396, 16.118], [7.626, 4.878, 15.298], [6.74, 3.867, 12.656], [3.877, 1.915, 10.658], [2.935, 9.164, 15.895], [0.831, 6.366, 16.437], [1.115, 4.401, 12.963], [1.279, 0.653, 19.64], [7.025, 7.47, 15.141], [0.868, 0.862, 13.922], [4.764, 9.281, 12.571], [7.617, 6.439, 16.896], [6.809, 8.588, 17.439], [0.762, 10.386, 15.628], [6.954, 10.08, 13.445], [2.353, 2.394, 14.114], [-0.36, 8.776, 17.425], [9.544, 5.881, 16.981], [4.711, 2.936, 13.789], [8.34, 2.785, 15.858], [4.954, 10.43, 16.411]]}, "notes_on_the_results": {"known_limit": "Where our DFT code holds a lanthanide's 4f shell in the core, it uses pslibrary's PAW files with an added f projector. That projector was set by agreement with VASP, so a repeat in VASP isn't wholly independent. "}, "run_times": ["melt and quench of 2 cells with the learned potential PET-MAD, 64 runs (164 atoms): 2,202 to 6,378 s each on 4 vCPUs (AMD EPYC, Intel Xeon).", "r²SCAN relaxation in our DFT code, 128 runs (164 atoms): 132 to 704 s each on 16 vCPUs (AMD EPYC, Intel Xeon).", "HSE06 single point in our DFT code, 4 runs (164 atoms): 435 to 778 s each on 16 vCPUs (AMD EPYC)."]}